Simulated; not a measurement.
{"formula": "Ba2Ni3Fe8Sb2O22", "space_group": "C2/m", "property": "a calculation that gave no result", "of": {"calculation": "the spins' linear response", "settings": {"transition": "Curie", "functional": "r2SCAN"}}, "method": {"name": "the spins' linear response, for the crystal as relaxed in r²SCAN+U (U = 2.4 eV on Ni and 2.5 eV on Fe)", "program": "dft"}, "notes": ["The remaining notes are on the crystal's structure and ground state.", "In our tests on oxides, the gap in r²SCAN with a U missed measured ones by 0.5 eV on average, and was about as often too wide as too narrow.", "r²SCAN+U can choose the wrong magnetic order, or give one to a crystal that really has none.", "With a U, an order of the d orbitals can distort a crystal far more than it really does."], "caution": "The crystal's structure or ground state is in some doubt; see the notes after the results.", "structure": {"cell": {"a": 10.327, "b": 5.901, "c": 14.25, "beta": 90.11}, "sites": [["Ba", "4i", 0.3307, 0, 0.4256], ["Ni", "2a", 0, 0, 0], ["Ni", "4i", 0.0022, 0, 0.6226], ["Fe", "4i", 0.1669, 0, 0.1717], ["Fe", "4i", 0.333, 0, 0.9549], ["Fe", "8j", 0.084, 0.2508, 0.8285], ["Sb", "4i", 0.3336, 0, 0.6762], ["O", "4i", 0.0003, 0, 0.2394], ["O", "4i", 0.1587, 0, 0.9139], ["O", "4i", 0.1816, 0, 0.5938], ["O", "4i", 0.3329, 0, 0.0906], ["O", "4i", 0.4987, 0, 0.2462], ["O", "8j", 0.0789, 0.239, 0.0868], ["O", "8j", 0.0959, 0.2673, 0.4072], ["O", "8j", 0.2498, 0.2498, 0.7558]], "relaxed_in": "r²SCAN+U (U = 2.4 eV on Ni and 2.5 eV on Fe)", "starting_structure": "a calculated one from the Materials Project"}, "ground_state": {"method": "r²SCAN+U", "program": "dft", "energy_above_hull_meV_per_atom": 42, "magnetic_order": "ferrimagnetic", "kind_of_order_is_decided_in_this_method": false}, "notes_on_the_results": {"notes": ["The calculation in r²SCAN gave no ordering temperature. The response leaves out the U with which the crystal was relaxed. The response didn't end in the time that it was given, so there are no values.", "The remaining notes are on the crystal's structure and ground state.", "The crystal's relaxation began in space group P-3m1 with 37 atoms in the primitive cell, and didn't keep that symmetry.", "The magnetic order is undecided, since the lowest states are too close to rank with confidence.", "The gap depends on the order: in r²SCAN+U and on the same k-points, another state, with opposed spins and no net moment, has a gap that is 0.06 eV wider."]}, "run_times": {"this_calculation": ["r²SCAN single point (37 atoms, 50 k-points, spin-polarised, light settings): 68 s on 16 vCPUs (Intel Xeon).", "r²SCAN single point with exchange couplings, unfinished (37 atoms, 243 k-points, spin-polarised): 5.0 h on 32 vCPUs (Intel Xeon).", "Together these used 160 vCPU-hours."]}}